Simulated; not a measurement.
{"formula": "ThOS", "space_group": "P4/nmm", "property": "relaxed structure and ground state", "method": {"name": "SCAN", "program": "VASP 6.6.1", "in_general": "The crystal is relaxed with density functional theory in VASP, a plane-wave PAW code, using SCAN, a meta-GGA functional, with spin. DFT starts from a learned potential's guess (PET-MAD or PET-OMat) where that lies near the starting structure, and from the starting structure too where the guess goes far. A few collinear magnetic orders are tried wherever a moment survives, and the relaxation keeps the starting symmetry unless such an order lowers it. All this is at 0 K, for perfectly ordered crystals, without zero-point energy, spin–orbit coupling, a Hubbard U or long-range dispersion forces. VASP gives the energies, forces and stresses, and our own optimiser moves the atoms and the cell, with the stress corrected for the finite cutoff."}, "notes": ["Thorium has no stable isotope, so this crystal is radioactive."], "structure": {"origin_choice": 2, "cell": {"a": 3.97, "c": 6.756}, "sites": [["Th", "2c", 0.25, 0.25, 0.2], ["O", "2a", 0.75, 0.25, 0], ["S", "2c", 0.25, 0.25, 0.6391]], "relaxed_in": "SCAN", "starting_structure": "a measured one from the Crystallography Open Database", "before_relaxation": {"space_group": "P4/nmm", "origin_choice": 2, "cell": {"a": 3.958, "c": 6.747}, "sites": [["Th", "2c", 0.25, 0.25, 0.2008], ["O", "2a", 0.75, 0.25, 0], ["S", "2c", 0.25, 0.25, 0.6383]]}}, "values": {"volume_Å3_per_atom": 17.75, "density_g_per_cm3": 8.74, "formation_energy_eV_per_atom": -3.346, "band_gap_eV": 1.52, "least_direct_gap_eV": 1.52, "magnetic_order": "none"}, "measured": ["Measured at 100 K: a = 3.958 Å and c = 6.747 Å (Koscielski et al., Inorganic Chemistry, 2012; COD 4329799). The relaxed volume is 0.7% larger. In the measured cell, the relaxed fractional coordinates put every atom within 0.01 Å of its measured place."], "notes_on_the_results": {"notes": ["Relaxed ThOS: space group P4/nmm, 6 atoms in the primitive cell, 17.75 Å³ per atom, 8.74 g/cm³", "Neighbours: Th has 4 O at 2.40 Å and 5 S (1 at 2.97 and 4 at 3.01 Å) [1 more S at 3.79 Å]. O has 4 Th at 2.40 Å. S has 5 Th (1 at 2.97 and 4 at 3.01 Å). The shortest Th–Th distance is 3.90 Å.", "Formation energy: −3.346 eV per atom, from fcc Th (space group Fm-3m), O₂ molecules and orthorhombic S₈ (space group Fddd).", "Magnetism: no moments survive from a start with parallel spins.", "Band gap (SCAN): 1.52 eV, direct, at Γ."]}, "run_times": {"this_calculation": ["VASP, SCAN single point, 2 runs (6 atoms): 63 s (192 k-points) and 66 s (75 k-points, spin-polarised, light settings) on 4 vCPUs (AMD EPYC).", "The learned potential PET-OMat, finite-difference Hessian to precondition DFT's relaxation (6 atoms): 11 s on 4 vCPUs (AMD EPYC).", "VASP, SCAN relaxation (6 atoms, 75 k-points, 5 steps): 2.7 min on 4 vCPUs (AMD EPYC).", "VASP, SCAN single point with band energies (6 atoms, 96 k-points, bands at 81 k-points): 2.7 min on 4 vCPUs (AMD EPYC).", "Together these used 31 vCPU-minutes."]}}